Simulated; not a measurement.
{"formula": "La3MgN", "space_group": "Cmmm", "property": "plasma frequency and Fermi velocity", "method": {"name": "r²SCAN+rVV10", "program": "The DFT code and BoltzTraP2 26.3.1", "known_error": "In our tests on 28 metals, its plasma frequencies missed the measured ones by 13% in the median and were mostly too high, most of all in the magnets Fe and FeSn, at 1.7 and 2.6 times the measured."}, "notes": ["BoltzTraP2 interpolated the bands from 2288 irreducible k-points. The sums over the Fermi surface are at 300 K, without spin–orbit coupling. The plasma frequency is Drude's, unscreened. All electrons are taken to have one mean free path λ, which isn't calculated. Correlations that make electrons heavier are left out."], "structure": {"cell": {"a": 7.361, "b": 14.421, "c": 5.193}, "sites": [["La", "4e", 0.25, 0.25, 0], ["La", "4g", 0.2378, 0, 0], ["La", "4j", 0, 0.133, 0.5], ["Mg", "4j", 0, 0.3831, 0.5], ["N", "4i", 0, 0.1279, 0]], "relaxed_in": "r²SCAN+rVV10", "starting_structure": "a calculated one from the Alexandria database"}, "values": {"plasma_frequency_eV": 2.91, "rms_fermi_velocity_1e5_m_per_s": 3.28, "resistivity_times_mean_free_path_1e-16_ohm_m2": 20.5, "lowest_plasma_frequency_eV": 2.42, "highest_plasma_frequency_eV": 3.25, "resistivity_times_mean_free_path_along_best_axis_1e-16_ohm_m2": 16.5, "resistivity_times_mean_free_path_along_worst_axis_1e-16_ohm_m2": 28.1}, "ground_state": {"method": "r²SCAN+rVV10", "program": "dft", "energy_above_hull_meV_per_atom": 24, "magnetic_order": "none"}, "notes_on_the_results": {"notes": ["The plasma frequency is 3.25 eV along c, 2.99 along b and 2.42 along a, with a root mean square of 2.91. On their own k-mesh, these sums have 0.83 states per eV and atom at the Fermi level.", "The resistivity times λ is 16.5 × 10⁻¹⁶ Ω m² along c, 19.9 along b and 28.1 along a, with a harmonic mean of 20.5.", "The remaining notes are on the crystal's structure and ground state.", "The crystal lies 24 meV per atom above another structure of this formula, one from Alexandria in space group Pm-3m."]}, "run_times": {"this_property": ["r²SCAN+rVV10 single point with band energies, 10 runs (10 atoms, 160 k-points): from 10 s (bands at 348 k-points) to 50 s (bands at 1,144 k-points) on 16 vCPUs, summing to 5.1 min.", "BoltzTraP2, band interpolation and Boltzmann transport, 5 runs (10 atoms, 7 bands): from 2 s (150 irreducible k-points) to 26 s (2,288 irreducible k-points) on 4 vCPUs (Intel Xeon), summing to 39 s.", "Together these used 84 vCPU-minutes."]}}